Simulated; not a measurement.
{"formula": "Cr3Rh4Si", "space_group": "I4/mmm", "property": "electric field gradients and quadrupole couplings", "method": {"name": "r²SCAN", "program": "dft", "known_error": "In our tests on 74 crystals, none a known magnet or with a U, 83 quadrupole couplings lay typically 10% from the measured ones, but small ones can be far off, and in four salts with nearly degenerate d orbitals Fe's Mössbauer splittings were mostly 1.6 to 3 times too large."}, "notes": ["The gradients are for atoms at rest. Vzz is the tensor's principal value of largest size. A coupling is the size of eQVzz/h, for the isotope's tabulated quadrupole moment Q (Stone, IAEA, INDC(NDS)-0833, 2021). A site's number counts its element's sites in the structure's order.", "The gradients are those of the magnetic state, whose order, uneven filling of the orbitals or slight distortion can give a site a gradient or an asymmetry that the structure's symmetry forbids. Where it makes a site's atoms differ, the largest is given. An NQR line leaves out the hyperfine field of that order, which would split it.", "The remaining notes are on the crystal's structure and ground state.", "r²SCAN can give a metal moments that are too large, or that the real one lacks, and can choose the wrong order.", "r²SCAN's large moments on Cr made several metals' volumes over 5% too large in our tests."], "caution": "Some of these results are doubtful; see the notes after them.", "values": {"sites": {"Cr1": {"Vzz_1e21_V_per_m2": 0.01}, "Cr2": {"Vzz_1e21_V_per_m2": -0.76, "asymmetry": 0.0, "Vzz_axis": "along c", "isotope": "53Cr", "quadrupole_coupling_size_MHz": 2.77, "highest_NQR_line_MHz": 1.39}, "Rh": {"Vzz_1e21_V_per_m2": 2.64, "asymmetry": 0.46}, "Si": {"Vzz_1e21_V_per_m2": 0.0}}}, "structure": {"cell": {"a": 3.921, "c": 13.932}, "sites": [["Cr", "2a", 0, 0, 0], ["Cr", "4e", 0, 0, 0.2511], ["Rh", "8g", 0, 0.5, 0.1164], ["Si", "2b", 0, 0, 0.5]], "relaxed_in": "r²SCAN", "starting_structure": "a calculated one from the Alexandria database"}, "ground_state": {"method": "r²SCAN", "program": "dft", "energy_above_hull_meV_per_atom": 0, "magnetic_order": "antiferromagnetic"}, "notes_on_the_results": {"notes": ["By Löwdin's projections, Cr1's d orbitals hold 4.93 electrons, and dxy + dx²−y² − (dxz + dyz)/2 − dz² is 0.00, with z along the axis of Vzz; Cr2's d orbitals hold 4.91 electrons, and dxy + dx²−y² − (dxz + dyz)/2 − dz² is +0.04, with z along the axis of Vzz. These counts move charge from anions to cations, so they compare only between sites with like neighbours, and to about 0.03 electron. A positive imbalance makes Vzz more positive, but uneven p orbitals, which aren't counted, often outweigh it.", "At Si, Vzz is under 0.005 in size, and is counted as zero.", "At Rh, a coarser mesh of k-points may change the gradient by up to a quarter, or by 0.04 × 10²¹ V/m² where it is small.", "At Cr1 the asymmetry comes out as 0.00, with Vzz along c, and 53Cr's coupling and highest NQR line as 0.025 and 0.012 MHz. Only Vzz is given as a value, and it shows only that the gradient is near zero, since in a metal so small a one may be mostly the k-mesh's noise."]}, "run_times": {"this_property": ["r²SCAN single point with electric field gradients, 2 runs (16 atoms, spin-polarised): 14 s (400 k-points) and 42 s (864 k-points) on 16 vCPUs.", "r²SCAN single point (16 atoms, 400 k-points, spin-polarised): 25 s on 16 vCPUs (AMD EPYC).", "Together these used 22 vCPU-minutes."]}}